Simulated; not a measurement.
{"material": "amorphous SiO₂/largely crystalline HfO₂ with an oxide layer of 75% Tc and 25% Be", "family": "dipole layers between amorphous silica and largely crystalline hafnia", "design": {"dopant": "Be", "codopant": "Tc", "share": 75}, "added_cations_1e14_per_cm2": {"Be": 1.81, "Tc": 5.44}, "method": "Learned potentials made this structure. NEP89 quenched the two films, and PET-MAD relaxed them, and then, with every mass set to 25 u, melted the middle of the stack at 5000 K, held it at 3200 K for 4.5 ps, cooled it to 1400 K in 9 ps and then to 100 K, and relaxed it. r²SCAN at 500 eV (PAW, Γ point, dipole correction) then relaxed it for up to 12 steps, towards 0.12 eV/Å. Atoms tagged 0 stayed where the potentials put them, and those tagged 2 moved as one body. The undoped stacks' and crystalline oxides' values were calculated beforehand in the DFT code, with the same PAW files. A threshold shift is the vacuum step of a blank, which is the same stack with a layer of HfO₂, less this stack's. In trials with Tc alone, no chain of bonds joined the silica to the hafnia in 8 of 11 cells. The shift of such a cell is that of two separate faces with the oxide between them, and not of a bonded gate stack.", "check_against_measurements": "This method missed its check: for six elements, differences between mean shifts were 0.32 V off, where 0.25 was allowed and predicting no change gives 0.44. That supports a large change's direction, and not its size. The other quantities are unchecked. No measured shift was compared for Be. No measured shift was compared for Tc.", "limits": "There is no silicon channel, gate metal or fixed charge, and the layer was put at the interface by hand. The potentials have no explicit long-range electrostatics. PET-MAD's energies favour large dipoles more than r²SCAN's do, so it probably exaggerates differences between layers. The slab's free faces can set its gap. The melt's height is fixed by an assumed volume for each oxide, which the added thickness mostly repeats.", "note": "This is one small glass. Its step scatters from glass to glass by 0.6 to 1.2 V, depending on the layer, so only the mean of many is a prediction. A state's shares are as the DFT code divides it among the atoms, and another division would give other shares.", "zero_of_the_shifts": "The blank only adds HfO₂ to HfO₂, which should shift nothing, yet its vacuum step lies 0.26 ± 0.05 V from that of the stack with no layer, for an unknown cause. So the zero of these shifts is unsure by about that much, and those from the blank were mostly more negative than the measured ones.", "r2SCAN": {"vacuum_step_hafnia_less_silica_eV": -0.313, "slab_gap_eV": 1.175, "highest_filled_state_shares": {"O": 0.95, "Si": 0.0, "Hf": 0.05, "Tc": 0.0, "Be": 0.0}, "lowest_empty_state_shares": {"O": 0.5, "Si": 0.01, "Hf": 0.0, "Tc": 0.48, "Be": 0.0}, "threshold_shift_V": -0.832, "largest_force_left_eV_per_angstrom": 0.115, "dopants": {"Be": {"effective_coordination_number": 3.09, "oxygen_bond_angstrom": 1.564, "share_of_its_oxygens_on_Si": 0.5, "share_of_its_oxygens_on_Hf": 0.17}, "Tc": {"effective_coordination_number": 3.85, "oxygen_bond_angstrom": 1.712, "share_of_its_oxygens_on_Si": 0.12, "share_of_its_oxygens_on_Hf": 0.33}}, "Si_O_Si_bridges": 45, "oxygens_on_one_Si": 6, "O_O_bonds": 0}, "structure_from_the_learned_potentials": {"cell_angstrom": [10.5, 10.5, 31.0], "elements": "O O O O O O O O O Si O O Si Si O Si Si Si O O O O O O O Si O O O O O Si O O O O O O O O O O Si Si Si O Si O O O Si O O O Si Si O O Si Si Si O Si O Si Si O O Si O Si Si O Hf O O Hf Hf Hf O O Hf Hf O O O O Hf O O O O Hf Hf Hf Hf Hf O O O O Hf Hf O O O Hf O Hf O O O Hf Hf O O Hf O O Hf O Hf O O O Hf Hf O O O O O O Hf O O O O O O O O O O Tc O Tc Tc O O Tc O O Tc Tc O Be O O O O Be O O O O O O O O O O O O O", "tags": "0110111011010100010100100010011100100001110011011111110100010000010011112111221212211112112211111122211222221222112122222212122111112212221211111111111111111111111111111111111", "positions_angstrom": [[2.528, 2.356, 7.698], [2.59, 8.381, 10.594], [8.982, 10.294, 10.557], [9.384, 2.866, 5.425], [2.429, 2.337, 12.213], [0.3, 3.988, 11.755], [9.671, 9.293, 12.825], [5.701, 1.542, 8.083], [4.121, 2.093, 10.168], [1.47, 7.557, 9.828], [9.777, 0.232, 5.694], [1.309, 6.096, 10.521], [1.121, 2.605, 8.472], [9.259, 0.197, 12.09], [4.651, 5.591, 5.155], [5.046, 5.304, 8.309], [5.757, 1.38, 6.47], [9.121, 9.023, 9.574], [10.267, 6.33, 7.51], [7.842, 0.887, 12.605], [6.161, 8.542, 7.812], [0.676, 4.146, 8.315], [0.527, 7.57, 14.289], [8.3, 8.687, 6.143], [2.06, 7.514, 8.295], [2.782, 2.344, 6.079], [3.449, 0.02, 11.588], [6.246, 7.569, 5.369], [6.214, 5.723, 7.277], [7.742, 8.106, 9.714], [10.476, 8.194, 9.939], [10.429, 5.462, 11.127], [2.756, 3.814, 5.391], [6.211, 10.37, 5.996], [6.715, 2.06, 10.472], [10.495, 1.789, 7.63], [9.468, 9.701, 8.149], [2.093, 6.323, 5.986], [4.251, 1.66, 5.857], [5.243, 8.952, 10.318], [1.11, 2.145, 10.002], [4.167, 8.297, 12.645], [6.706, 8.83, 6.315], [8.045, 3.649, 6.011], [3.9, 9.023, 11.237], [5.159, 1.681, 12.559], [3.29, 5.213, 5.974], [3.241, 7.079, 14.87], [10.419, 1.344, 12.207], [5.239, 6.585, 9.352], [3.767, 1.583, 11.661], [5.538, 3.994, 9.108], [5.594, 7.675, 14.715], [9.816, 6.521, 12.22], [1.117, 7.121, 7.024], [6.715, 1.929, 12.089], [1.428, 1.684, 5.43], [7.371, 4.934, 5.183], [9.78, 4.975, 8.276], [0.916, 2.478, 11.581], [6.162, 5.963, 5.672], [6.855, 2.518, 6.034], [9.676, 9.382, 6.578], [8.59, 4.231, 7.451], [10.389, 1.69, 5.998], [6.124, 7.992, 9.322], [3.717, 4.89, 7.504], [0.492, 8.458, 6.333], [4.148, 8.239, 14.24], [9.401, 5.254, 9.848], [5.516, 2.418, 9.417], [9.637, 7.726, 13.341], [3.557, 9.074, 25.845], [2.051, 6.688, 21.77], [9.995, 6.394, 19.816], [7.032, 5.68, 22.216], [1.808, 2.673, 25.415], [1.809, 7.922, 25.413], [0.984, 7.478, 18.972], [7.06, 6.633, 25.782], [5.038, 10.446, 20.09], [3.557, 5.258, 24.314], [5.308, 7.922, 25.413], [10.193, 10.054, 19.314], [9.766, 0.033, 16.609], [1.36, 8.28, 20.793], [3.745, 2.336, 20.868], [0.062, 0.009, 24.314], [4.005, 0.855, 17.403], [2.161, 0.329, 19.899], [0.056, 3.824, 25.838], [5.307, 9.389, 24.025], [1.608, 1.471, 21.61], [5.296, 1.23, 21.643], [3.442, 9.348, 20.37], [3.769, 5.853, 18.391], [8.486, 2.686, 21.878], [7.137, 0.121, 22.183], [0.059, 6.634, 25.781], [3.559, 1.384, 25.787], [1.809, 4.138, 24.023], [5.175, 6.229, 21.67], [3.088, 2.168, 18.986], [8.81, 9.393, 24.021], [1.81, 1.411, 23.833], [8.811, 6.664, 23.827], [8.808, 2.671, 25.408], [0.059, 9.076, 25.839], [0.24, 4.332, 20.248], [7.055, 3.822, 25.834], [5.305, 1.41, 23.827], [7.059, 1.383, 25.778], [8.844, 6.355, 21.57], [8.834, 10.116, 21.131], [5.308, 6.661, 23.83], [3.562, 2.079, 14.994], [5.306, 2.672, 25.408], [8.808, 4.141, 24.02], [8.814, 1.413, 23.825], [0.058, 5.258, 24.313], [1.811, 6.66, 23.83], [7.058, 0.006, 24.312], [8.236, 1.952, 17.786], [3.558, 3.825, 25.841], [10.082, 4.033, 18.319], [7.057, 5.258, 24.313], [3.558, 0.007, 24.319], [0.072, 0.124, 22.131], [7.625, 4.434, 16.811], [0.233, 5.668, 22.172], [3.528, 5.275, 22.213], [3.434, 0.141, 22.217], [1.811, 9.386, 24.021], [8.81, 7.924, 25.41], [9.7, 7.92, 17.716], [3.558, 6.633, 25.785], [0.058, 1.383, 25.785], [5.306, 4.139, 24.019], [3.447, 3.88, 18.204], [7.059, 9.074, 25.838], [1.431, 2.746, 19.896], [1.71, 4.896, 14.709], [6.525, 2.779, 21.737], [0.173, 2.94, 21.937], [0.443, 0.021, 17.801], [7.71, 9.512, 19.003], [1.082, 6.239, 15.464], [5.845, 4.834, 12.769], [5.118, 5.882, 19.796], [5.234, 5.11, 14.358], [8.894, 3.365, 17.138], [1.481, 9.187, 17.44], [7.047, 3.435, 12.717], [4.355, 0.795, 15.701], [7.992, 8.214, 17.938], [8.73, 1.468, 20.439], [4.683, 6.354, 15.405], [4.809, 6.121, 16.852], [5.997, 1.009, 15.494], [6.594, 6.21, 12.199], [3.124, 7.858, 18.945], [7.099, 7.868, 14.967], [10.028, 5.747, 15.845], [8.405, 8.185, 21.208], [3.839, 9.734, 14.889], [8.784, 4.369, 20.834], [7.264, 8.559, 16.391], [1.73, 6.421, 17.133], [4.532, 4.537, 11.776], [1.892, 5.725, 19.913], [8.307, 7.513, 14.172], [7.324, 6.837, 18.596], [1.334, 1.493, 17.599], [9.675, 2.948, 15.693], [3.874, 7.803, 21.681]]}, "structure_after_r2SCAN": {"cell_angstrom": [10.5, 10.5, 31.0], "elements": "O O O O O O O O O Si O O Si Si O Si Si Si O O O O O O O Si O O O O O Si O O O O O O O O O O Si Si Si O Si O O O Si O O O Si Si O O Si Si Si O Si O Si Si O O Si O Si Si O Hf O O Hf Hf Hf O O Hf Hf O O O O Hf O O O O Hf Hf Hf Hf Hf O O O O Hf Hf O O O Hf O Hf O O O Hf Hf O O Hf O O Hf O Hf O O O Hf Hf O O O O O O Hf O O O O O O O O O O Tc O Tc Tc O O Tc O O Tc Tc O Be O O O O Be O O O O O O O O O O O O O", "tags": "0110111011010100010100100010011100100001110011011111110100010000010011112111221212211112112211111122211222221222112122222212122111112212221211111111111111111111111111111111111", "positions_angstrom": [[2.528, 2.356, 7.698], [2.693, 8.134, 10.682], [8.981, 10.244, 10.555], [9.384, 2.866, 5.425], [2.402, 2.255, 12.195], [0.281, 3.94, 11.744], [9.703, 9.249, 12.816], [5.701, 1.542, 8.083], [4.103, 2.14, 10.143], [1.504, 7.493, 9.841], [9.777, 0.232, 5.694], [1.292, 6.006, 10.449], [1.121, 2.605, 8.472], [9.249, 0.136, 12.092], [4.651, 5.591, 5.155], [5.046, 5.304, 8.309], [5.757, 1.38, 6.47], [9.156, 8.988, 9.569], [10.267, 6.33, 7.51], [7.798, 0.777, 12.577], [6.161, 8.542, 7.812], [0.676, 4.146, 8.315], [0.703, 7.566, 14.202], [8.3, 8.687, 6.143], [2.06, 7.514, 8.295], [2.782, 2.344, 6.079], [3.316, -0.027, 11.312], [6.246, 7.569, 5.369], [6.214, 5.723, 7.277], [7.783, 8.056, 9.678], [10.536, 8.197, 9.941], [10.426, 5.413, 11.115], [2.756, 3.814, 5.391], [6.211, 10.37, 5.996], [6.692, 2.04, 10.478], [10.495, 1.789, 7.63], [9.468, 9.701, 8.149], [2.093, 6.323, 5.986], [4.251, 1.66, 5.857], [5.28, 8.942, 10.296], [1.095, 2.121, 9.991], [4.328, 8.5, 12.678], [6.706, 8.83, 6.315], [8.045, 3.649, 6.011], [3.931, 8.995, 11.208], [5.093, 1.47, 12.481], [3.29, 5.213, 5.974], [3.422, 7.188, 14.871], [10.379, 1.308, 12.184], [5.256, 6.577, 9.351], [3.704, 1.503, 11.57], [5.559, 3.994, 9.09], [5.773, 7.746, 14.721], [9.876, 6.49, 12.207], [1.117, 7.121, 7.024], [6.654, 1.803, 12.084], [1.428, 1.684, 5.43], [7.371, 4.934, 5.183], [9.78, 4.975, 8.276], [0.888, 2.43, 11.575], [6.162, 5.963, 5.672], [6.855, 2.518, 6.034], [9.676, 9.382, 6.578], [8.59, 4.231, 7.451], [10.389, 1.69, 5.998], [6.158, 7.974, 9.316], [3.717, 4.89, 7.504], [0.492, 8.458, 6.333], [4.341, 8.355, 14.267], [9.377, 5.224, 9.844], [5.512, 2.423, 9.412], [9.753, 7.686, 13.355], [3.839, 8.806, 25.744], [2.339, 6.416, 21.667], [10.313, 6.046, 19.631], [7.343, 5.471, 22.108], [2.09, 2.405, 25.313], [2.091, 7.654, 25.311], [1.286, 7.186, 18.861], [7.342, 6.365, 25.68], [5.311, 10.217, 19.968], [3.84, 4.99, 24.213], [5.591, 7.653, 25.312], [10.5, 10.23, 19.171], [10.218, 0.001, 16.462], [1.642, 8.006, 20.654], [4.051, 2.1, 20.838], [0.344, -0.259, 24.212], [4.684, 0.864, 17.352], [2.493, 0.075, 19.779], [0.338, 3.556, 25.737], [5.589, 9.121, 23.924], [1.904, 1.21, 21.497], [5.597, 0.972, 21.568], [3.742, 9.086, 20.267], [4.101, 5.596, 18.347], [8.772, 2.51, 21.834], [7.381, -0.216, 22.089], [0.341, 6.366, 25.68], [3.842, 1.116, 25.686], [2.091, 3.87, 23.922], [5.46, 5.937, 21.584], [3.465, 1.939, 18.931], [9.093, 9.124, 23.92], [2.093, 1.143, 23.732], [9.094, 6.395, 23.725], [9.09, 2.403, 25.306], [0.341, 8.808, 25.737], [0.526, 4.032, 20.106], [7.338, 3.554, 25.733], [5.587, 1.142, 23.726], [7.342, 1.114, 25.676], [9.154, 6.104, 21.422], [9.103, 9.928, 21.067], [5.59, 6.392, 23.728], [3.894, 2.202, 15.073], [5.589, 2.404, 25.307], [9.09, 3.873, 23.918], [9.096, 1.145, 23.724], [0.34, 4.989, 24.211], [2.093, 6.392, 23.728], [7.341, -0.262, 24.211], [8.048, 1.944, 17.572], [3.841, 3.557, 25.739], [10.311, 3.581, 18.21], [7.34, 4.99, 24.211], [3.841, -0.261, 24.217], [0.373, -0.126, 22.029], [7.976, 4.59, 16.845], [0.519, 5.416, 22.046], [3.796, 5.005, 22.11], [3.731, -0.149, 22.107], [2.093, 9.118, 23.92], [9.092, 7.656, 25.308], [9.909, 7.836, 17.813], [3.84, 6.365, 25.683], [0.341, 1.115, 25.683], [5.588, 3.871, 23.917], [3.778, 3.636, 18.101], [7.341, 8.806, 25.736], [1.761, 2.474, 19.776], [2.082, 4.95, 14.397], [6.818, 2.529, 21.746], [0.474, 2.692, 21.814], [0.857, -0.109, 17.689], [7.986, 9.519, 19.026], [1.347, 6.158, 15.278], [5.877, 4.788, 12.748], [5.454, 5.532, 19.722], [5.299, 5.174, 14.311], [8.985, 3.244, 17.039], [1.706, 8.894, 17.449], [6.938, 3.29, 12.792], [4.75, 0.89, 15.633], [8.213, 8.132, 18.062], [8.946, 1.274, 20.405], [4.838, 6.436, 15.395], [5.063, 6.021, 16.775], [6.347, 1.05, 15.168], [6.712, 6.085, 12.112], [3.439, 7.575, 18.843], [7.279, 7.814, 15.057], [10.318, 5.556, 15.555], [8.901, 7.958, 20.96], [4.051, 9.851, 14.925], [9.073, 4.133, 20.713], [7.471, 8.402, 16.505], [1.958, 6.194, 16.955], [4.55, 4.488, 11.776], [2.212, 5.453, 19.792], [8.463, 7.439, 14.232], [7.556, 6.793, 18.807], [1.958, 1.216, 17.407], [9.67, 2.84, 15.542], [4.169, 7.512, 21.555]]}, "run_times": ["melt and quench of 2 cells with the learned potential PET-MAD, 64 runs (175 atoms): 2,237 to 7,540 s each on 4 vCPUs (AMD EPYC, Intel Xeon).", "r²SCAN relaxation, 126 runs (175 atoms): 213 to 1,659 s each on 16 vCPUs (AMD EPYC, Intel Xeon).", "HSE06 single point, 3 runs (175 atoms): 982 to 1,616 s each on 16 vCPUs (AMD EPYC, Intel Xeon)."]}